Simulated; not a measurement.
{"formula": "LaRhSi", "space_group": "Pnma", "property": "optical response and colour of a metal", "method": {"name": "r²SCAN", "program": "dft", "known_error": "In our tests on 21 metals, its reflectance near 633 nm missed the measured one by 4 percentage points in the median, but by 19 to 28 in copper, TiN and AuAl₂, and in an earlier test by 38 in VN."}, "notes": ["The spectrum is that of independent particles, without local fields or spin–orbit coupling. The free electrons' damping isn't calculated, but taken as 0.1 eV. The transitions between bands are smeared by 0.1 eV, and their lifetimes, which would smooth peaks and dips, are left out.", "A reflectance is a flat surface's at normal incidence, and the colour is that of its mirror reflection in daylight. They and ε are means over polarisations. The film is free-standing and has that mean ε, and the sunlight is AM1.5G. The sphere is far smaller than the wavelength, and a value for a range is a mean over photon energy. The dip is the lowest clear local minimum from 390 to 750 nm, and its place is only rough.", "r²SCAN misplaces the f levels of La, so the transitions from or to them are unreliable.", "The lowest plasmon is taken as the first energy at which ε₁ rises through zero with an ε₂ under 2, or under 5 if that zero is sharp. The strongest peak of energy loss can lie far higher. Over 8 eV ε₁ often grazes zero, so the plasmon can be many eV wide, and another zero could have counted. Its energy hasn't been tested against measurement."], "values": {"unscreened_plasma_energy_of_free_electrons_eV": 1.55, "least_unscreened_plasma_energy_over_polarisations_eV": 1.5, "polarisation_of_plasmon_and_onset": "none, as they are those of the mean ε", "lowest_plasmon_eV": 14.77, "interband_onset_eV": null, "reflectance_percent": {"450 nm": 51, "550 nm": 50, "633 nm": 44, "650 nm": 44}, "permittivity_at_633_nm": {"ε1": 9.1, "ε2": 15}, "dip_in_reflectance": {"wavelength_nm": 640, "reflectance_percent": 44}, "interband_ε2": {"0.5 eV": 45, "0.75 eV": 41, "1 eV": 41, "1.25 eV": 26, "1.5 eV": 20, "2 eV": 16, "3 eV": 16, "5 eV": 11}, "colour_CIELAB": {"L*": 75, "a*": -3, "b*": -2, "C*": 4}, "sunlight_absorbed_by_an_opaque_piece_percent": 48, "daylight_through_a_10_nm_film_percent": 23, "width_of_hyperbolic_range_eV": 0.0, "absorption_of_a_small_sphere_in_water_um2_per_um3": {"400 to 700 nm": 12, "700 to 1350 nm": 5.0}, "mean_interband_ε2_from_800_to_2500_nm": 35}, "structure": {"cell": {"a": 7.489, "b": 4.528, "c": 6.91}, "sites": [["La", "4c", 0.0193, 0.25, 0.1644], ["Rh", "4c", 0.3646, 0.25, 0.9214], ["Si", "4c", 0.186, 0.25, 0.6122]], "relaxed_in": "r²SCAN", "starting_structure": "a calculated one from the Open Quantum Materials Database"}, "ground_state": {"method": "r²SCAN", "program": "dft", "energy_above_hull_meV_per_atom": 77, "magnetic_order": "none"}, "notes_on_the_results": {"notes": ["The free electrons' plasma energy is 1.55 eV (1.5 along a, 1.6 along b and 1.6 along c). The mean ε₁ first rises through zero at 0.14 eV, but with an ε₂ of 116 that is too damped to count as a plasmon. The lowest zero that is sharp, or has little loss, is the plasmon at 14.77 eV.", "Up to 8 eV, the mean ε₂ of the transitions between bands has a local peak of 20 at 2.3 eV. It is already over 1 at 0.3 eV, the lowest energy that is looked at, so no onset is given. A clear window, in which it stays under 1 just above the plasmon, is looked for only where the plasmon lies under 5 eV.", "The absorption of a small sphere of it in water has no strong, clear peak between 0.5 and 5 eV, but rises to 45 μm² per μm³ by 5 eV. The sphere's plasmon needs ε₁ near −3.5 and a small ε₂.", "From 1.07 eV to 1.52 eV, ε₁ is negative for one polarisation and positive for another, and that is the widest of several such stretches. But to count as hyperbolic it has to be larger in size than ε₂ in both, and no such range is 0.05 eV wide. Within that stretch it comes nearest at 1.24 eV, where ε is 0.84 + 31i along a, 14 + 16i along b and −7.2 + 33i along c.", "The remaining notes are on the crystal's structure and ground state.", "The crystal lies 77 meV per atom above another structure of this formula, one from the Materials Project in space group P2_13."]}, "run_times": {"this_property": ["r²SCAN single point with independent-particle optics (12 atoms, 240 k-points, 60-point k-mesh for the optics, 200 bands, k·p interpolation between the k-points): 2.7 min on 4 vCPUs (Intel Xeon)."]}}